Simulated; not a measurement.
{"formula": "C13H14Cl2CoN2", "space_group": "P2_1/m", "property": "effective masses", "method": {"name": "r²SCAN+rVV10 without spin–orbit coupling or phonons, as the bare bands' conductivity masses, averaged over each edge's carriers at 300 K", "program": "The DFT code and BoltzTraP2 26.3.1"}, "notes": ["A carrier's mass is the harmonic mean over directions.", "The distance to the next band is the least at one k-point, among the states within 0.1 eV of the edge.", "The moments are held in their order, which a real crystal may have lost at 300 K. Another order, even of nearly the same energy, can halve or double a heavy mass.", "Values are capped at 50 mₑ. A heavier mass is only rough, and the interpolation's noise can make it far too light.", "Coordinates of k are in the reciprocal axes of the conventional cell.", "The remaining notes are on the crystal's structure and ground state.", "Without a U, the gap in r²SCAN+rVV10 of a compound with moments on an open d shell can be several times too narrow.", "r²SCAN+rVV10 can choose the wrong magnetic order, or give one to a crystal that really has none."], "caution": "Some of these results are doubtful; see the notes after them.", "values": {"electron_mass_mₑ": 11, "electron_masses_by_direction_mₑ": {"along a": 7.1, "along b": 7.2, "normal to the ab plane": "over 50"}, "electron_density_of_states_mass_mₑ": 6.4, "effective_density_of_conduction_states_at_300_K_per_cm3": 4e+20, "conduction_bottom_at": "zone-boundary point k = (0, 0, 0.5)", "distance_to_the_next_conduction_band_of_its_spin_eV": 0.15, "hole_mass_mₑ": "over 50", "hole_masses_by_direction_mₑ": {"at 7° from the normal to the bc plane": "over 50", "along b": "over 50", "at 7° from c": "over 50"}, "hole_density_of_states_mass_mₑ": 19, "effective_density_of_valence_states_at_300_K_per_cm3": 2.1e+21, "valence_top_at": "zone-boundary point k = (0.5, 0, −0.5)", "distance_to_the_next_valence_band_of_its_spin_eV": 0.16}, "structure": {"cell": {"a": 5.021, "b": 12.782, "c": 10.266, "beta": 92.75}, "sites": [["N", "4f", 0.2558, 0.1187, 0.239], ["H", "2e", 0.0253, 0.25, 0.8379], ["H", "2e", 0.888, 0.25, 0.6767], ["H", "4f", 0.0279, 0.1475, 0.0698], ["H", "4f", 0.1821, 0.5807, 0.4476], ["H", "4f", 0.2706, 0.0043, 0.9049], ["H", "4f", 0.2903, 0.155, 0.6038], ["H", "4f", 0.4168, 0.1487, 0.7678], ["H", "4f", 0.4607, 0.0778, 0.4095], ["Co", "2e", 0.4689, 0.25, 0.2192], ["C", "2e", 0.076, 0.25, 0.7354], ["C", "4f", 0.056, 0.0954, 0.1525], ["C", "4f", 0.0695, 0.0556, 0.7253], ["C", "4f", 0.1099, 0.5101, 0.8327], ["C", "4f", 0.1415, 0.5312, 0.3631], ["C", "4f", 0.2342, 0.1512, 0.7056], ["C", "4f", 0.2967, 0.0557, 0.3427], ["Cl", "2e", 0.5558, 0.25, 0.0077], ["Cl", "2e", 0.763, 0.25, 0.3909]], "relaxed_in": "r²SCAN+rVV10", "starting_structure": "a measured one from the Crystallography Open Database"}, "ground_state": {"method": "r²SCAN+rVV10", "program": "dft", "energy_above_hull_meV_per_atom": 167, "magnetic_order": "antiferromagnetic", "kind_of_order_is_decided_in_this_method": false}, "notes_on_the_results": {"notes": ["Electrons, whose edge lies at the zone-boundary point k = (0, 0, 0.5): 7.06 mₑ along a, 7.25 along b and 490 normal to the ab plane, with a harmonic mean of 10.7. Their density-of-states mass, with all bands and valleys, is 6.39 mₑ. At the edge's own wavevector, the next band of its spin lies 0.33 eV higher. Among the states within 0.1 eV of the edge, that vertical distance falls to about 0.15 eV.", "Holes, whose edge lies at the zone-boundary point k = (0.5, 0, −0.5): 370 mₑ at 7° from the normal to the bc plane, 700 along b and 1400 at 7° from c, with a harmonic mean of 630. Their density-of-states mass, with all bands and valleys, is 19.2 mₑ. At the edge's own wavevector, the next band of its spin lies 0.21 eV lower. Among the states within 0.1 eV of the edge, that vertical distance falls to about 0.16 eV.", "The gap of these bands, 1.97 eV, is well under HSE06's, 4.05, but HSE06 can overstate the gaps of such compounds, so either may be the nearer.", "The remaining notes are on the crystal's structure and ground state.", "Its volume ends 7% smaller than in the measured structure from which it began. The calculation leaves out thermal and zero-point expansion.", "The magnetic order is undecided, since the lowest states are too close to rank with confidence."], "on_the_method": {"known_error": "We have no test on magnets or on bands as narrow as its electrons' and holes', whose masses depend strongly on the functional, and whose real carriers often hop as small polarons."}}, "run_times": {"this_property": ["r²SCAN+rVV10 single point with band energies, 4 runs (64 atoms, 64 k-points, spin-polarised): from 84 s (bands at 33 k-points) to 6.5 min (bands at 320 k-points) on 16 vCPUs (AMD EPYC), summing to 16 min.", "BoltzTraP2, band interpolation and Boltzmann transport (64 atoms, 10 bands, 77 irreducible k-points): 3 s on 4 vCPUs (AMD EPYC).", "Together these used 4.2 vCPU-hours."]}}